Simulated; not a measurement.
{"molecule": "NbF4(OiPr)", "what": "How tetrafluoro(isopropoxo)niobium ionises, takes up an electron and breaks into ions, in the gas", "formula": "C3H7F4NbO", "ligands": {"OiPr": "isopropoxo"}, "about": "Each species is calculated as one molecule in vacuum, in its lowest form found. Molecules are chosen to fill series, and some have never been made.", "series": ["The ions of NbF4X, in the gas", "Ions by the loss of F from NbF4X, in the gas", "Ions by the loss of X from NbF4X, in the gas"], "method": {"program": "PySCF 2.15.1, with density fitting. Our own code converges most of its orbitals, by direct minimisation, moves the atoms, and does some of its sums in a faster order.", "structures": "Relaxed in ωB97X-D3(BJ) and def2-TZVP (def2-SVP on C and H past 12 atoms), with core potentials beyond Kr, and with diffuse s and p functions for an anion. Differences of its forces gave the harmonic vibrations. Hirshfeld's charges and spins rest on spherical, spin-restricted Hartree–Fock atoms in their ground configurations, with fractional fillings.", "search": "A neutral's shapes, conformers and spins were searched with the learned potential OrbMol-v2, and then with DFT. Each ion was relaxed in its likely spins, first in def2-SVP, from the neutral's structure, from forms that the potential proposed and, with up to 8 atoms, from stretched and bent ones. It's the lowest form that any start reached, even if its bonds changed. Other isomers weren't searched for, and may lie lower.", "energies": "Differences of single points on those structures, with all electrons and scalar relativity (X2C), in x2c-TZVPPall with diffuse s, p and d functions (on H, x2c-TZVPall with a diffuse s). Each electronic state is the lowest found in ωB97X-D3(BJ), and the other methods start from it. Open shells are unrestricted, and so is a singlet where that was found to lower it. The main method is ωB97M-V, whose VV10 term is added after convergence, and B2GP-PLYP is a double hybrid. Each species has the spin that is lowest in ωB97M-V, unless all three other functionals put another lower. PBE0, and r²SCAN more so, tend to spread a hole or an extra electron too widely, which makes such ions too stable. An anion counts only if it holds its electron, in ωB97M-V and at its own structure, since the energy of one that doesn't depends on the basis.", "shared_terms": "Every method's value includes the same spin–orbit shift, from two-component X2C with Boettger's screening, in a split-valence basis, with 30% exact and 70% non-collinear Slater exchange, whose spin part is scaled where a transition metal's spin would otherwise change. In tests that scaling itself lowered a state by up to 0.14 eV (2% of an ionisation energy), and which states had it isn't recorded. The shift can also miss much of a degenerate level's lowering, which matters most in small radicals of heavy metals. Adiabatic values and thresholds are for 0 K, with the same unscaled zero-point energies. Vertical ones have none. An affinity is positive where the anion lies below the neutral.", "neutrals_whose_search_was_refined_in_PBE0-D3(BJ)_in_dft": ["NbF4(OiPr)", "NbF4", "OiPr"]}, "checks_against_measurements": ["On 24 measured vertical ionisation energies of transition metals' compounds (d⁰ and d¹⁰ halides and oxides, metallocenes and two carbonyls), ωB97M-V is off by a mean of 0.22 eV (2.3%), which passes the limit of 5% that was set beforehand, as do its trends. It had no case like this one, so this counts as unchecked.", "On 23 measured adiabatic ionisation energies of transition metals' compounds (small oxides, carbonyls, Cp compounds and three monofluorides), ωB97M-V is off by a mean of 0.22 eV (2.9%), which passes the limit of 5% that was set beforehand, as do its trends. It had no case like this one, so this counts as unchecked.", "On 36 measured adiabatic electron affinities of transition metals' compounds (mostly oxides and carbonyls, with only two halides), ωB97M-V is off by a mean of 0.20 eV (9.8%), which passes the limit of 12% that was set beforehand, as do its trends. It had no case like this one, so this counts as unchecked.", "On 14 measured vertical detachment energies (two thirds of them of metal halides' closed-shell anions), ωB97M-V is off by a mean of 0.13 eV (2.7%), but that is too few to judge. It gave no value for 1 more. Its mean signed error is -2.0%, and its largest is 0.22 eV. Its differences between related molecules are 17% off, and 5 of the 5 that are clearly not zero have the right sign. The other methods' mean errors are PBE0-D3(BJ) 11.1% on 14, r²SCAN-D4 15.0% on 14, B2GP-PLYP-D3(BJ) 5.4% on 14, CCSD(T) 1.2% on 14.", "On 16 measured thresholds of dissociative ionisation (of halomethanes, three hydrides and three carbonyls), ωB97M-V is off by a mean of 0.25 eV (2.1%), which passes the limit of 3% that was set beforehand, as do its trends. It had no case like this one, so this counts as unchecked.", "Vertical affinities and the other thresholds have no check of their own."], "check_of_the_search": "120 of these molecules, of up to 25 atoms, were drawn at random and calculated again from other starts, with twice the search. Of 63 main-group ones, 59 kept their ionisation energies and adiabatic affinity within 0.05 eV (about 0.5% of an ionisation energy), and in 1 a value changed by over 0.2 eV or only one search found the ion. Of 57 with a transition metal, 54 kept their ionisation energies and adiabatic affinity within 0.05 eV (about 0.5% of an ionisation energy), and in none a value changed by over 0.2 eV or only one search found the ion.", "check_in_a_second_code": "Psi4 1.11 repeated ωB97M-V's single points for 56 small molecules drawn at random, from its own first guess and with no search for the electronic state. Of 99 adiabatic ionisation energies and affinities, 88 agree within 0.02 eV (about 0.2% of an ionisation energy, or 1% of an affinity), and 9 differ by over 0.1 eV. In 8 of those Psi4's total energies are the higher, as they would be if it stopped in a higher state. The median difference is 0.3 meV. ", "doubts": ["Some of these results are doubtful; see the notes after them."], "ionisation": {"vertical_ionisation_energy": {"eV": {"ωB97M-V": 11.81, "PBE0-D3(BJ)": 11.56, "r²SCAN-D4": 11.22, "B2GP-PLYP-D3(BJ)": 12.01}, "agreement": "They agree on its sign, and span 0.79 eV (7% of ωB97M-V's).", "of_which_eV": {"spin–orbit": 0.0}}, "adiabatic_ionisation_energy": {"eV": {"ωB97M-V": 10.15, "PBE0-D3(BJ)": 10.01, "r²SCAN-D4": 9.87, "B2GP-PLYP-D3(BJ)": 10.3}, "agreement": "They agree on its sign, and span 0.43 eV (4% of ωB97M-V's).", "of_which_eV": {"zero-point": -0.06, "spin–orbit": 0.0}}, "the_ion's_relaxation_from_the_neutral's_structure_in_ωB97M-V_eV": -1.6, "the_orbital_that_is_emptied_in_ωB97M-V": {"percent_on": {"O 2p": 40, "C 2p": 27, "H 1s": 19, "F 2p": 8}, "rms_radius_Å": 1.8, "without_that_electron_it_is_a": "doublet"}}, "attachment": {"vertical_electron_affinity": {"eV": {"ωB97M-V": 0.6, "PBE0-D3(BJ)": 0.56, "r²SCAN-D4": 0.47, "B2GP-PLYP-D3(BJ)": 0.42}, "agreement": "They agree on its sign, and span 0.18 eV (30% of ωB97M-V's).", "of_which_eV": {"spin–orbit": 0.04}}, "adiabatic_electron_affinity": {"eV": {"ωB97M-V": 1.57, "PBE0-D3(BJ)": 1.41, "r²SCAN-D4": 1.21, "B2GP-PLYP-D3(BJ)": 1.41}, "agreement": "They agree on its sign, and span 0.36 eV (23% of ωB97M-V's).", "of_which_eV": {"zero-point": 0.06, "spin–orbit": 0.0}}, "anion's_vertical_detachment_energy": {"eV": {"ωB97M-V": 2.27, "PBE0-D3(BJ)": 2.12, "r²SCAN-D4": 1.75, "B2GP-PLYP-D3(BJ)": 2.03}, "agreement": "They agree on its sign, and span 0.52 eV (23% of ωB97M-V's).", "of_which_eV": {"spin–orbit": 0.0}}, "the_ion's_relaxation_from_the_neutral's_structure_in_ωB97M-V_eV": -0.95, "the_extra_electron's_orbital_in_the_relaxed_anion_in_ωB97M-V": {"percent_on": {"Nb 4d": 70, "F 2p": 14, "O 2p": 4, "beyond the free atoms' filled and partly filled shells": 10}, "rms_radius_Å": 1.4, "without_that_electron_it_is_a": "singlet"}}, "breaking": {"a_threshold_is": "The least energy that an electron has to bring, for two parts at rest in their lowest forms. An ion can appear later than that, since no barrier or rate of breaking is calculated, and attachment happens only at the molecule's resonances, which aren't calculated either. A negative threshold means that the step gives out energy. To break a bond into neutrals or an ion pair, an electron usually has to excite the molecule first, which can take several eV more than the energy given. Only the breaks that are listed were calculated, and another, such as one within a ligand or the loss of H2 or HX, may need less.", "breaks": [{"parts": [{"species": "NbF3(OiPr)", "name": "trifluoro(isopropoxo)niobium", "spins": {"NbF3(OiPr)": "doublet", "NbF3(OiPr)⁺": "singlet", "NbF3(OiPr)⁻": "singlet"}, "in_ωB97M-V_eV": {"adiabatic ionisation energy": 6.9, "adiabatic electron affinity": 1.25}}, {"species": "F", "name": "fluorine atom", "spins": {"F": "doublet", "F⁺": "triplet", "F⁻": "singlet"}, "in_ωB97M-V_eV": {"adiabatic ionisation energy": 17.43, "adiabatic electron affinity": 3.34}}], "thresholds": [{"bond dissociation energy at 0 K": "NbF4(OiPr) → NbF3(OiPr) + F", "eV": {"ωB97M-V": 5.35, "PBE0-D3(BJ)": 5.27, "r²SCAN-D4": 5.58, "B2GP-PLYP-D3(BJ)": 5.44}, "agreement": "They agree on its sign, and span 0.31 eV (6% of ωB97M-V's).", "of_which_eV": {"zero-point": -0.08, "spin–orbit": 0.0}}, {"dissociative ionisation": "e⁻ + NbF4(OiPr) → NbF3(OiPr)⁺ + F + 2 e⁻", "eV": {"ωB97M-V": 12.25, "PBE0-D3(BJ)": 12.09, "r²SCAN-D4": 12.24, "B2GP-PLYP-D3(BJ)": 12.16}, "agreement": "They agree on its sign, and span 0.16 eV (1% of ωB97M-V's).", "of_which_eV": {"zero-point": -0.06, "spin–orbit": 0.0}, "dissociation_energy_of_NbF4(OiPr)⁺_into_these_in_ωB97M-V_eV": 2.1}, {"dissociative ionisation": "e⁻ + NbF4(OiPr) → NbF3(OiPr) + F⁺ + 2 e⁻", "eV": {"ωB97M-V": 22.78, "PBE0-D3(BJ)": 22.7, "r²SCAN-D4": 23.11, "B2GP-PLYP-D3(BJ)": 22.81}, "agreement": "They agree on its sign, and span 0.41 eV (2% of ωB97M-V's).", "of_which_eV": {"zero-point": -0.08, "spin–orbit": 0.0}, "dissociation_energy_of_NbF4(OiPr)⁺_into_these_in_ωB97M-V_eV": 12.63}, {"dissociative attachment": "e⁻ + NbF4(OiPr) → NbF3(OiPr)⁻ + F", "eV": {"ωB97M-V": 4.1, "PBE0-D3(BJ)": 4.31, "r²SCAN-D4": 4.64, "B2GP-PLYP-D3(BJ)": 4.3}, "agreement": "They agree on its sign, and span 0.54 eV (13% of ωB97M-V's).", "of_which_eV": {"zero-point": -0.12, "spin–orbit": -0.01}, "dissociation_energy_of_NbF4(OiPr)⁻_into_these_in_ωB97M-V_eV": 5.68}, {"dissociative attachment": "e⁻ + NbF4(OiPr) → NbF3(OiPr) + F⁻", "eV": {"ωB97M-V": 2.02, "PBE0-D3(BJ)": 2.05, "r²SCAN-D4": 2.3, "B2GP-PLYP-D3(BJ)": 2.09}, "agreement": "They agree on its sign, and span 0.28 eV (14% of ωB97M-V's).", "of_which_eV": {"zero-point": -0.08, "spin–orbit": 0.0}, "dissociation_energy_of_NbF4(OiPr)⁻_into_these_in_ωB97M-V_eV": 3.59}, {"ion pair": "e⁻ + NbF4(OiPr) → NbF3(OiPr)⁺ + F⁻ + e⁻", "eV": {"ωB97M-V": 8.91, "PBE0-D3(BJ)": 8.87, "r²SCAN-D4": 8.95, "B2GP-PLYP-D3(BJ)": 8.81}, "agreement": "They agree on its sign, and span 0.14 eV (2% of ωB97M-V's).", "of_which_eV": {"zero-point": -0.06, "spin–orbit": 0.0}}]}, {"parts": [{"species": "NbF4", "name": "niobium tetrafluoride", "spins": {"NbF4": "doublet", "NbF4⁺": "singlet", "NbF4⁻": "singlet"}, "in_ωB97M-V_eV": {"adiabatic ionisation energy": 8.25, "adiabatic electron affinity": 1.66}}, {"species": "OiPr", "name": "isopropoxyl radical", "spins": {"OiPr": "doublet", "OiPr⁺": "singlet", "OiPr⁻": "singlet"}, "in_ωB97M-V_eV": {"adiabatic ionisation energy, to OiPr⁺ (rearranged)": 5.56, "adiabatic electron affinity": 1.72}, "notes": ["OiPr⁺ has 1 stretched or broken C–H bond (1.89 Å) and 1 new O–H contact at a bonding distance (0.98 Å).", "In the search's def2-SVP, the lowest form with the neutral's bonds is a triplet 4.2 eV higher, which may not be a minimum."]}], "thresholds": [{"bond dissociation energy at 0 K": "NbF4(OiPr) → NbF4 + OiPr", "eV": {"ωB97M-V": 3.95, "PBE0-D3(BJ)": 3.9, "r²SCAN-D4": 4.07, "B2GP-PLYP-D3(BJ)": 4.21}, "agreement": "They agree on its sign, and span 0.31 eV (8% of ωB97M-V's).", "of_which_eV": {"zero-point": -0.13, "spin–orbit": 0.0}}, {"dissociative ionisation": "e⁻ + NbF4(OiPr) → NbF4⁺ + OiPr + 2 e⁻", "eV": {"ωB97M-V": 12.21, "PBE0-D3(BJ)": 12.08, "r²SCAN-D4": 12.07, "B2GP-PLYP-D3(BJ)": 12.37}, "agreement": "They agree on its sign, and span 0.30 eV (2% of ωB97M-V's).", "of_which_eV": {"zero-point": -0.08, "spin–orbit": 0.0}, "dissociation_energy_of_NbF4(OiPr)⁺_into_these_in_ωB97M-V_eV": 2.06}, {"dissociative ionisation": "e⁻ + NbF4(OiPr) → NbF4 + OiPr⁺ (rearranged) + 2 e⁻", "eV": {"ωB97M-V": 9.52, "PBE0-D3(BJ)": 9.55, "r²SCAN-D4": 9.75, "B2GP-PLYP-D3(BJ)": 9.8}, "agreement": "They agree on its sign, and span 0.28 eV (3% of ωB97M-V's).", "of_which_eV": {"zero-point": -0.08, "spin–orbit": 0.0}, "dissociation_energy_of_NbF4(OiPr)⁺_into_these_in_ωB97M-V_eV": -0.63}, {"dissociative attachment": "e⁻ + NbF4(OiPr) → NbF4⁻ + OiPr", "eV": {"ωB97M-V": 2.29, "PBE0-D3(BJ)": 2.53, "r²SCAN-D4": 2.74, "B2GP-PLYP-D3(BJ)": 2.62}, "agreement": "They agree on its sign, and span 0.45 eV (20% of ωB97M-V's).", "of_which_eV": {"zero-point": -0.16, "spin–orbit": -0.01}, "dissociation_energy_of_NbF4(OiPr)⁻_into_these_in_ωB97M-V_eV": 3.87}, {"dissociative attachment": "e⁻ + NbF4(OiPr) → NbF4 + OiPr⁻", "eV": {"ωB97M-V": 2.23, "PBE0-D3(BJ)": 2.27, "r²SCAN-D4": 2.4, "B2GP-PLYP-D3(BJ)": 2.44}, "agreement": "They agree on its sign, and span 0.21 eV (9% of ωB97M-V's).", "of_which_eV": {"zero-point": -0.18, "spin–orbit": 0.0}, "dissociation_energy_of_NbF4(OiPr)⁻_into_these_in_ωB97M-V_eV": 3.8}, {"ion pair": "e⁻ + NbF4(OiPr) → NbF4⁻ + OiPr⁺ (rearranged) + e⁻", "eV": {"ωB97M-V": 7.86, "PBE0-D3(BJ)": 8.18, "r²SCAN-D4": 8.43, "B2GP-PLYP-D3(BJ)": 8.22}, "agreement": "They agree on its sign, and span 0.57 eV (7% of ωB97M-V's).", "of_which_eV": {"zero-point": -0.11, "spin–orbit": -0.01}}]}], "notes": ["In ωB97M-V the lowest dissociative ionisation here is e⁻ + NbF4(OiPr) → NbF4 + OiPr⁺ (rearranged) + 2 e⁻, at 9.52 eV. It's the lowest in the other methods too.", "Of the thresholds given, the lowest whose ion keeps its own bonds is e⁻ + NbF4(OiPr) → NbF4⁺ + OiPr + 2 e⁻, at 12.21 eV.", "In ωB97M-V the form found of NbF4(OiPr)⁺ lies 0.63 eV above NbF4 and OiPr⁺ (rearranged), so it's at best metastable, and a loose complex of those would be lower.", "In ωB97M-V the lowest dissociative attachment here is e⁻ + NbF4(OiPr) → NbF3(OiPr) + F⁻, at 2.02 eV. It's the lowest in the other methods too."]}, "structures": [{"species": "NbF4(OiPr)", "spin": "singlet", "in_ωB97X-D3(BJ)": {"parts": [{"part": "Nb", "count": 1, "Hirshfeld_charge_e": 1.08}, {"part": "F", "count": 1, "distances_Å": {"Nb–F": 1.876}, "Hirshfeld_charge_e": -0.27}, {"part": "F", "count": 2, "distances_Å": {"Nb–F": 1.861}, "Hirshfeld_charge_e": -0.26}, {"part": "F", "count": 1, "distances_Å": {"Nb–F": 1.887}, "Hirshfeld_charge_e": -0.28}, {"part": "OiPr", "count": 1, "distances_Å": {"Nb–O": 1.812}, "Hirshfeld_charge_e": -0.01}], "angles_degrees": {"F–Nb–F": [86, 87, 88, 134, 164], "F–Nb–O": [96, 99, 113]}, "zero_point_energy_eV": 2.942, "atoms_Å": "Nb 0.000 0.000 0.000; F 0.330 -1.237 -1.371; F -1.651 -0.824 0.242; F -0.295 0.827 1.671; F 1.722 -0.349 0.616; C 1.090 3.467 -0.243; C -0.139 2.961 -0.978; C -1.454 3.410 -0.363; O -0.107 1.513 -0.991; H 2.010 3.079 -0.705; H 1.062 3.156 0.814; H 1.122 4.567 -0.280; H -0.095 3.249 -2.040; H -1.516 3.091 0.689; H -1.525 4.508 -0.399; H -2.308 2.989 -0.916"}}, {"species": "NbF4(OiPr)⁺", "spin": "doublet", "⟨S²⟩_in_ωB97M-V": 0.76, "starts_relaxed": {"by the learned potential": 28, "by DFT": 3}, "in_ωB97X-D3(BJ)": {"parts": [{"part": "Nb", "count": 1, "Hirshfeld_charge_e": 1.24, "Hirshfeld_spin": 0.01}, {"part": "F", "count": 3, "distances_Å": {"Nb–F": 1.816}, "Hirshfeld_charge_e": -0.17, "Hirshfeld_spin": 0.01}, {"part": "F", "count": 1, "distances_Å": {"Nb–F": 1.803}, "Hirshfeld_charge_e": -0.15, "Hirshfeld_spin": 0.0}, {"part": "OiPr", "count": 1, "distances_Å": {"Nb–O": 2.122}, "Hirshfeld_charge_e": 0.43, "Hirshfeld_spin": 0.97}], "angles_degrees": {"F–Nb–F": [94, 95, 99, 117, 122], "F–Nb–O": [82, 88, 173]}, "zero_point_energy_eV": 2.878, "atoms_Å": "Nb 0.000 0.000 0.000; F 1.256 0.319 -1.272; F -1.250 -1.246 -0.369; F -0.386 1.203 1.313; F 1.100 -0.986 1.047; C 0.148 3.417 -1.341; C -1.150 2.661 -1.509; C -2.340 3.266 -0.565; O -1.131 1.362 -1.170; H 0.918 2.984 -2.000; H 0.502 3.382 -0.298; H 0.012 4.471 -1.621; H -1.631 2.758 -2.507; H -1.996 3.211 0.476; H -2.442 4.303 -0.910; H -3.263 2.696 -0.723"}}, {"species": "NbF4(OiPr)⁻", "spin": "doublet", "⟨S²⟩_in_ωB97M-V": 0.75, "starts_relaxed": {"by the learned potential": 28, "by DFT": 3}, "in_ωB97X-D3(BJ)": {"parts": [{"part": "Nb", "count": 1, "Hirshfeld_charge_e": 0.79, "Hirshfeld_spin": 0.82}, {"part": "F", "count": 1, "distances_Å": {"Nb–F": 2.004}, "Hirshfeld_charge_e": -0.38, "Hirshfeld_spin": 0.06}, {"part": "F", "count": 2, "distances_Å": {"Nb–F": 1.909}, "Hirshfeld_charge_e": -0.33, "Hirshfeld_spin": 0.01}, {"part": "F", "count": 1, "distances_Å": {"Nb–F": 1.982}, "Hirshfeld_charge_e": -0.4, "Hirshfeld_spin": 0.05}, {"part": "OiPr", "count": 1, "distances_Å": {"Nb–O": 1.939}, "Hirshfeld_charge_e": -0.35, "Hirshfeld_spin": 0.06}], "angles_degrees": {"F–Nb–F": [89, 90, 135, 177], "F–Nb–O": [89, 94, 112, 113]}, "zero_point_energy_eV": 2.884, "atoms_Å": "Nb 0.000 0.000 0.000; F -0.202 1.703 -1.035; F 1.746 0.559 0.534; F -1.760 0.234 0.702; F 0.208 -1.636 1.098; C -0.649 -1.496 -3.910; C -0.068 -0.428 -2.986; C 1.314 0.037 -3.442; O 0.013 -0.969 -1.680; H -1.638 -1.817 -3.545; H -0.761 -1.115 -4.940; H 0.009 -2.381 -3.930; H -0.739 0.450 -2.981; H 2.021 -0.810 -3.431; H 1.686 0.817 -2.761; H 1.277 0.455 -4.464"}}], "notes_on_the_results": {"doubts": ["ωB97M-V lies 0.33 eV outside the other functionals' range for e⁻ + NbF4(OiPr) → NbF4⁻ + OiPr⁺ (rearranged) + e⁻, so the main value is unsure. In smaller compounds of transition metals where it did so, CCSD(T) usually lay towards the others.", "In B2GP-PLYP-D3(BJ), NbF4(OiPr)⁺ at the neutral's structure slid away from the electronic state that it started in.", "In B2GP-PLYP-D3(BJ), NbF4(OiPr)⁻ at the neutral's structure slid away from the electronic state that it started in."]}, "run_times": ["ωB97X-D3(BJ) relaxations of a neutral species, with its vibrations, and its single points in four functionals and with spin–orbit coupling, and its ions at that structure, its Hartree–Fock orbitals and its dipole in small fields, in PySCF, 2 runs (15 to 16 atoms): 1,555 to 1,906 s each on 8 vCPUs (AMD EPYC, Intel Xeon).", "search over the ions' shapes, conformers and spins, with the learned potential OrbMol-v2, 4 runs (5 to 16 atoms): 22 to 86 s each on 4 vCPUs (AMD EPYC, Intel Xeon).", "ωB97X-D3(BJ) relaxations of a cation, with its vibrations, and its single points in four functionals and with spin–orbit coupling, in PySCF, 2 runs (15 to 16 atoms): 849 to 2,181 s each on 8 vCPUs (AMD EPYC, Intel Xeon).", "ωB97X-D3(BJ) relaxations of an anion, with its vibrations, and its single points in four functionals and with spin–orbit coupling, in PySCF, 2 runs (15 to 16 atoms): 1,922 to 2,389 s each on 8 vCPUs (AMD EPYC, Intel Xeon).", "search over shapes, conformers and spins, with the learned potential OrbMol-v2 (15 atoms): 43 s on 4 vCPUs (AMD EPYC).", "ωB97X-D3(BJ) relaxations of a neutral species, with its vibrations, and its single points in four functionals and with spin–orbit coupling, and its ions at that structure, its Hartree–Fock orbitals and its dipole in small fields, in PySCF, 3 runs (1 to 11 atoms): 14 to 657 s each on 4 vCPUs (AMD EPYC).", "ωB97X-D3(BJ) relaxations of a cation, with its vibrations, and its single points in four functionals and with spin–orbit coupling, in PySCF, 3 runs (1 to 11 atoms): 10 to 291 s each on 4 vCPUs (AMD EPYC).", "ωB97X-D3(BJ) relaxations of an anion, with its vibrations, and its single points in four functionals and with spin–orbit coupling, in PySCF, 3 runs (1 to 11 atoms): 13 to 918 s each on 4 vCPUs (AMD EPYC)."]}